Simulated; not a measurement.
{"formula": "Nb2Co4Zn3", "space_group": "C2/m", "property": "magnetic ground state among collinear orders", "method": {"name": "r²SCAN", "program": "dft", "known_error": "On metals of V to Ni other than oxides and halides in our tests, it told rightly whether a magnet has a net moment or is an antiferromagnet in 82 of 96, made strong magnets' net moments 14% too large on average, and gave moments to 13 of 22 that have no magnetic order. Its competing phases and elements may have used any of our builds. Put on one zero, their energies agreed within 0.13 meV per atom in nine of ten, but about one magnetic run in fifty ended in another state."}, "notes": ["The moments are spins alone, and a site's is that within a sphere whose radius is about 0.4 of its atom's shortest bond.", "A label such as Co1 counts that element's sites, in the structure's order.", "r²SCAN puts the magnetic metals Cr, Fe and Co too low in energy beside many of their compounds, so one that has been made can seem unstable, most of all where that element is among its competing phases.", "Plain r²SCAN's moments in the antiferromagnetic metals that we tested were about right where the measured ones are large, but 1 to 2 μB too high where those are about 2 μB or less. Plain r²SCAN also gives moments, small or large, to many metals that have no magnetic order."], "caution": "Some of these results are doubtful; see the notes after them.", "values": {"magnetic_order": "antiferromagnetic", "kind_of_order_is_decided_in_this_method": true, "net_moment_μB_per_formula_unit": 0.0, "site_moments_μB": {"Co1": [1.63, -1.63], "Co2": [1.4, -1.4]}, "list_of_orders": [{"order": "the ground state's order (spins opposed in none of the Co1–Co1 pairs at 2.37 Å and 1/3 of the Co2–Co2 pairs at 2.94 Å)", "energy_meV_per_magnetic_atom": -6.3}, {"order": "spins opposed in none of the Co1–Co1 pairs at 2.37 Å and 2/3 of the Co2–Co2 pairs at 2.94 Å", "energy_meV_per_magnetic_atom": -2.5}, {"order": "parallel spins", "energy_meV_per_magnetic_atom": 0}, {"order": "spins opposed in all of the Co1–Co1 pairs at 2.37 Å and none of the Co2–Co2 pairs at 2.94 Å", "energy_meV_per_magnetic_atom": 3.6}]}, "structure": {"cell": {"a": 7.175, "b": 4.247, "c": 7.793, "beta": 88.02}, "sites": [["Nb", "4i", 0.3348, 0, 0.7855], ["Co", "4i", 0, 0, 0.3418], ["Co", "4i", 0.333, 0, 0.1094], ["Zn", "2a", 0, 0, 0], ["Zn", "4i", 0.3313, 0, 0.4328]], "relaxed_in": "r²SCAN", "starting_structure": "a calculated one from the Alexandria database"}, "ground_state": {"method": "r²SCAN", "program": "dft", "energy_above_hull_meV_per_atom": 55}, "notes_on_the_results": {"notes": ["By their coarse meshes of k-points, the list's energies can be several meV off.", "Spins are parallel out to 2.46 Å, and opposed in all of the Co2–Co2 pairs at 2.89 Å and in all of the Co1–Co2 pairs at 2.95 Å.", "This is the lowest state found from 25 collinear starts. The list's distances and energies, per Co, are from rougher runs with fewer k-points, on the structure relaxed from parallel spins. With the two compared states relaxed and with the full k-points, this state lies 21 meV per Co below parallel spins. The list leaves out further states, from +18.5 up.", "This order ends lower than in the list, after a relaxation that strains the crystal by up to 2.2%."]}}